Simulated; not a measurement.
{"formula": "RbTl2CuCl5", "space_group": "I422", "property": "Bader charges", "method": {"name": "r²SCAN+U+rVV10 (U = 3 eV on Cu), with Bader's analysis of the density", "program": "our DFT code", "known_error": "In our tests on over 100 crystals, our DFT code's and VASP's mean charges of an element differed by 0.01 e in the median, and by about 0.3 e at most, in perchlorates, where our DFT code's match a calculation with all the electrons."}, "notes": ["Sites are numbered by element in the order of the structure's list, and are given only where an element's atoms differ by 0.05 e or more.", "A Bader charge is not an oxidation state: in a salt it's usually smaller, and in an alloy it also counts how the atoms share the space.", "Our own script averages the atoms' charges, and gives any maximum of the density on a bond between two like atoms of a non-metal or metalloid to those atoms.", "The values leave out spin–orbit coupling.", "The remaining notes are on the crystal's structure and ground state.", "In our tests on five chlorides and bromides, the gap in r²SCAN with a U was up to 1.5 eV too narrow.", "r²SCAN+U+rVV10 can choose the wrong magnetic order, or give one to a crystal that really has none.", "Where Cu is beyond divalent, the gap and the moments can be false: r²SCAN with a U gave both to LaCuO₃, whose films are paramagnetic metals (Wang et al., arXiv:2504.07369, 2025).", "With a U, an order of the d orbitals can distort a crystal far more than it really does."], "caution": "The crystal's structure or ground state is in some doubt; see the notes after the results.", "structure": {"cell": {"a": 8.278, "c": 14.461}, "sites": [["Rb", "2a", 0, 0, 0], ["Rb", "2b", 0, 0, 0.5], ["Tl", "8j", 0.1627, 0.6627, 0.25], ["Cu", "4c", 0, 0.5, 0], ["Cl", "4e", 0, 0, 0.2325], ["Cl", "16k", 0.1307, 0.3374, 0.4006]], "relaxed_in": "r²SCAN+U+rVV10 (U = 3 eV on Cu)", "starting_structure": "a calculated one from the Alexandria database"}, "values": {"mean_charges_e": {"Rb": 0.88, "Tl": 0.76, "Cu": 0.94, "Cl": -0.67}, "charges_of_unlike_sites_e": {"Cl1": -0.73, "Cl2": -0.65}, "mean_basin_volumes_Å3": {"Rb": 27.6, "Tl": 28.3, "Cu": 13.0, "Cl": 30.1}}, "ground_state": {"method": "r²SCAN+U+rVV10", "program": "our DFT code", "energy_above_hull_meV_per_atom": 18, "magnetic_order": "antiferromagnetic"}, "notes_on_the_results": {"notes": ["The remaining notes are on the crystal's structure and ground state.", "The crystal's relaxation began in space group I4/mcm with 18 atoms in the primitive cell, and didn't keep that symmetry.", "The ground state's band edges weren't searched for again with spin–orbit coupling, so its gap with that may be too wide."]}, "run_times": {"this_property": ["Our DFT code, r²SCAN+U+rVV10 single point with Bader charges (36 atoms, 64 k-points, spin-polarised): 2.8 min on 16 vCPUs (Intel Xeon)."]}}